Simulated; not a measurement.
{"formula": "BiVO4", "space_group": "I4_1/a", "property": "vacancy", "of": {"defect": "O vacancy", "charge": 0}, "method": {"name": "r²SCAN supercell, relaxed in a fixed cell", "program": "dft", "known_error": "In 25 pure metals the vacancy's energy was 0.3 eV from the measured one on average and up to 1.1 eV off, and O's in twelve oxides 0.8 eV and up to 1.9; no alloy or metallic compound was checked, and of magnetic compounds only two oxides, whose O vacancies were 0.3 and 0.9 eV too high."}, "notes": ["It is in a supercell of 60 atoms that repeats every 10.0 Å.", "In the compound the chemical potential of O is at most its element's, and wherever it is lower, the vacancy costs less by as much.", "Only the neutral defect was calculated, though in a crystal with a gap a charged one may cost less.", "The values leave out spin–orbit coupling.", "The remaining notes are on the crystal's structure and ground state.", "With spin–orbit coupling a gap in r²SCAN is usually too narrow, so it needn't be nearer the real one than the gap without."], "structure": {"origin_choice": 2, "cell": {"a": 5.121, "c": 11.621}, "sites": [["Bi", "4a", 0, 0.25, 0.125], ["V", "4b", 0, 0.25, 0.625], ["O", "16f", 0.1391, 0.0011, 0.7037]], "relaxed_in": "r²SCAN", "starting_structure": "a calculated one from the Materials Project"}, "values": {"formation_energy_with_its_atom_put_in_its_element_eV": 3.87, "the_same_with_no_atom_moved_eV": 4.88, "element_as": "O₂ molecules", "change_of_net_moment_muB": null}, "ground_state": {"method": "r²SCAN", "program": "dft", "energy_above_hull_meV_per_atom": 0, "magnetic_order": "none"}, "notes_on_the_results": {"notes": ["Relaxing moves the nearest atom, V, by 0.98 Å outwards. The distances that shorten by 0.4 Å or more, to under 3.6 Å, are 1 O–V from 3.00 to 1.75 Å, 1 V–V from 3.87 to 3.25 Å, 1 O–V from 3.00 to 2.34 Å, 1 V–V from 3.87 to 3.42 Å, 1 Bi–V from 3.87 to 3.43 Å, 1 O–V from 4.04 to 3.42 Å and 1 more, which may include new bonds.", "The largest moments of single atoms, up to 0.7 μB, are on 1 V at 4.7 Å and 1 V at 5.4 Å from the empty site. No start put an electron on a chosen atom, so other placements may be lower. A state with opposed spins wasn't run, and may lie as low, so its moment is unsure. The crystal's gap in r²SCAN is 2.42 eV, and the vacancy leaves 1.0 electrons in it, about 1.6 eV above the valence band, and 1.0 electrons in it, about 1.9 eV above the valence band.", "A learned potential (PET-OMat) gave DFT its first guess. It also pushed the atoms around this vacancy to look for other minima, and found two low ones. One of those led DFT to the form that counts. Such a search can miss a still lower one. Also relaxed: the same site from its first guess, 0.75 eV higher (its largest move is Bi's 0.45 Å, its shortest new contact is O–V at 2.58 Å and its highest filled level lies about 1.4 eV above the valence band).", "The remaining notes are on the crystal's structure and ground state.", "The crystal's relaxation began in space group C2/c with 12 atoms in the primitive cell, and ended within 0.03 Å of the higher symmetry of space group I4_1/a.", "Without spin–orbit coupling, a wide gap in r²SCAN of an oxide of Bi is typically within about 10% of the measured edge of absorption."]}, "run_times": {"this_property": ["The learned potential PET-OMat, relaxations of a supercell with a vacancy (59 atoms, 1 defect position): 82 s on 16 vCPUs (Intel Xeon).", "r²SCAN relaxation in a fixed cell, 3 runs (2×2×2 k-mesh): from 8.2 min (60 atoms, 6 steps) to 28 min (59 atoms, 17 steps) on 4 vCPUs (Intel Xeon), summing to 49 min.", "r²SCAN relaxation in a fixed cell, 4 runs (59 atoms, 2×2×2 k-mesh): from 2.4 min (13 steps) to 16 min (spin-polarised, 19 steps) on 16 vCPUs, summing to 37 min.", "r²SCAN single point, 13 runs: from 3 s (12 atoms, 40 k-points) to 54 min (59 atoms, 3×3×3 k-mesh, spin-polarised) on 4 vCPUs (Intel Xeon), summing to 3.0 h.", "r²SCAN single point, 4 runs (59 atoms, 2×2×2 k-mesh, spin-polarised): 76 s to 2.0 min each on 16 vCPUs (AMD EPYC), summing to 6.5 min.", "Together these used 27 vCPU-hours.", "Its runs, timed or not, include those on the perfect crystal, but not any shared ones behind its element's energy."]}}